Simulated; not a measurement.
{"formula": "(H3O)2KAlF6", "space_group": "Pa-3", "property": "electric field gradients and quadrupole couplings", "method": {"name": "r²SCAN", "program": "dft", "known_error": "In our tests on 74 crystals, 83 quadrupole couplings of various elements lay typically 10% from the measured ones, and within 25% four times in five, though small ones can be far off."}, "notes": ["The gradients are for atoms at rest. Vzz is the tensor's principal value of largest size. A coupling is the size of eQVzz/h, for the isotope's tabulated quadrupole moment Q (Stone, IAEA, INDC(NDS)-0833, 2021).", "Our tests had no ²H. Where water or a CH₃, NH₃ or NH₄ group turns, a measured coupling is an average, and can be far smaller.", "The remaining notes are on the crystal's structure and ground state.", "The gap in r²SCAN is typically 20 to 30% too narrow, by our tests."], "caution": "Some of these results are doubtful; see the notes after them.", "structure": {"cell": {"a": 8.602}, "sites": [["K", "4a", 0, 0, 0], ["Al", "4b", 0.5, 0.5, 0.5], ["O", "8c", 0.1934, 0.1934, 0.1934], ["H", "24d", 0.1375, 0.2017, 0.6993], ["F", "24d", 0.0491, 0.0606, 0.6959]], "relaxed_in": "r²SCAN", "starting_structure": "a measured one from the Crystallography Open Database"}, "values": {"sites": {"K": {"Vzz_1e21_V_per_m2": 0.63, "asymmetry": 0.0, "isotope": "39K", "quadrupole_coupling_size_MHz": 0.914, "highest_NQR_line_MHz": 0.457}, "Al": {"Vzz_1e21_V_per_m2": 0.127, "asymmetry": 0.0, "Vzz_axis": "along ⟨111⟩", "isotope": "27Al", "quadrupole_coupling_size_MHz": 0.449, "highest_NQR_line_MHz": 0.135}, "O": {"Vzz_1e21_V_per_m2": -12.9, "asymmetry": 0.0, "isotope": "17O", "quadrupole_coupling_size_MHz": 8.0, "highest_NQR_line_MHz": 2.4}, "H": {"Vzz_1e21_V_per_m2": 1.98, "asymmetry": 0.18, "isotope": "2H", "quadrupole_coupling_size_MHz": 0.137, "highest_NQR_line_MHz": 0.109}, "F": {"Vzz_1e21_V_per_m2": 6.22, "asymmetry": 0.82}}}, "ground_state": {"method": "r²SCAN", "program": "dft", "energy_above_hull_meV_per_atom": 0, "magnetic_order": "none"}, "notes_on_the_results": {"notes": ["Among the atoms of Al, Vzz lies along 4 different directions.", "By Löwdin's projections, Al's p orbital along the axis of Vzz holds 0.36 electrons, and the two across it 0.36 each on average. These counts move charge from anions to cations, so they compare only between sites with like neighbours, and to about 0.03 electron. In our tests an imbalance of under 0.2 electron followed the gradient poorly.", "Where the asymmetry is near 1, Vzz's sign and axis say little."]}, "run_times": {"this_property": ["r²SCAN single point with electric field gradients (64 atoms, 54 k-points): 8 s on 16 vCPUs (AMD EPYC).", "r²SCAN single point (64 atoms, 54 k-points): 14 s on 16 vCPUs (AMD EPYC).", "Together these used 5.9 vCPU-minutes."]}}